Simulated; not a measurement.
{"formula": "Mg3WN4", "space_group": "Pmn2_1", "property": "point defect", "of": {"defect": "interstitial N"}, "method": {"name": "r²SCAN supercell at one k-point, searched from several starting structures in PBEsol, relaxed in VASP, given its energies by single points in our DFT code, corrected for its size, and set against HSE06's band edges", "program": "VASP 6.6.1 for the supercells' structures, with our DFT code for their energies, our DFT code for the band edges and the permittivity, and pydefect 0.10.1 for the correction", "known_error": "This sort of defect wasn't checked systematically, but donors' levels deeper than 0.1 eV were 0.4 eV from measured ones on average, and anion vacancies' 0.6 eV; formation energies were 0.5 eV off for Schottky and Frenkel pairs, nearly all in halides, and a like calculation of neutral oxygen vacancies was 0.8 eV off. All those tests but the oxygen vacancies' had VASP's energies for the supercells, and not our DFT code's. The cells weren't relaxed again in our DFT code, which would usually change the energies only slightly. A capture's relaxation and emission peak are more sensitive to that."}, "notes": ["Charges from +3 to −3 were calculated, in a supercell of 64 atoms whose images lie 10.3 Å apart. There, at one mean-value k-point, away from Γ, VASP relaxed 24 defect structures with PBEsol, and then, with r²SCAN, the best at each charge that the defect held. A relaxation stops, often at its first step in the second functional, once it is predicted to gain under 4 meV more in the first or 8 meV in the second, and that gain is counted. One that runs out of steps may have up to 50 meV left. The size correction (after Kumagai and Oba) uses a static permittivity of 8.0 to 9.9 by axis.", "N₂ is taken as no richer than at 1000 K and 1 bar, and all else is at 0 K.", "The remaining notes are on the crystal's structure and ground state.", "The gap in r²SCAN is typically 20 to 30% too narrow, by our tests."], "caution": "Some of these results are doubtful; see the notes after them.", "values": {"host_band_gap_eV": 4.83, "stable_charges": [3, 2, 1, 0, -1, -3], "further_charges_may_be_stable": true, "transition_levels": [{"charges": "+3/+2", "above_valence_band_eV": 0.12, "below_conduction_band_eV": 4.71}, {"charges": "+2/+1", "above_valence_band_eV": 0.57, "below_conduction_band_eV": 4.25}, {"charges": "+1/0", "above_valence_band_eV": 1.39, "below_conduction_band_eV": 3.44}, {"charges": "0/-1", "above_valence_band_eV": 2.89, "below_conduction_band_eV": 1.94}, {"charges": "-1/-3", "above_valence_band_eV": 4.09, "below_conduction_band_eV": 0.74}], "formation_energy_with_fermi_level_at_valence_band_top_eV": {"+3": 1.79, "+2": 1.91, "+1": 2.48, "0": 3.87, "-1": 6.76, "-2": 10.98, "-3": 14.93}, "formation_energy_with_fermi_level_in_mid_gap_eV": 3.87, "growth_for_these_energies": {"favours_the_defect": "most", "chemical_potentials_from_elements_at_0_K_eV": {"N": -1.03}, "in_equilibrium_with": ["N₂ gas at 1000 K and 1 bar"]}, "opposite_growth": {"chemical_potentials_from_elements_at_0_K_eV": {"N": -1.85}, "in_equilibrium_with": ["solid Mg₃N₂ from the Materials Project", "solid MgWN₂ (structure by analogy)"], "adds_to_formation_energy_eV": 0.82}, "unpaired_electrons": {"+3": 0, "+2": 1, "+1": 0, "0": 1, "-1": 0, "-3": 0}, "capture_of_a_carrier": {"charge_before": -1, "captures": "hole", "zero_phonon_line_eV": 2.89, "relaxation_energy_eV": 0.92, "mean_phonon_energy_meV": null, "huang_rhys_factor": null, "classical_barrier_to_nonradiative_capture_eV": null, "emission_peak_if_radiative_eV": 1.97, "emission_width_at_300_K_eV": 0.66}}, "structure": {"cell": {"a": 6.734, "b": 5.821, "c": 5.243}, "sites": [["Mg", "2a", 0, 0.1622, 0], ["Mg", "4b", 0.2477, 0.3312, 0.4994], ["W", "2a", 0, 0.8295, 0.4911], ["N", "2a", 0, 0.1361, 0.5978], ["N", "2a", 0, 0.8271, 0.1378], ["N", "4b", 0.2308, 0.6772, 0.5986]], "relaxed_in": "r²SCAN", "starting_structure": "a calculated one from the Open Quantum Materials Database"}, "ground_state": {"method": "r²SCAN", "program": "our DFT code", "energy_above_hull_meV_per_atom": 0, "magnetic_order": "none"}, "notes_on_the_results": {"notes": ["Aligned by the mean electrostatic potential, HSE06's valence-band top lies 0.54 eV below r²SCAN's, and its conduction-band bottom 0.21 eV above r²SCAN's, whose gap is 4.07 eV with the supercell's settings. These values leave out spin–orbit coupling, which narrows the ground state's gap by 0.06 eV. Unless it is said below, a deep level stays put while those edges move, so its depth changes by that edge's shift.", "The formation energies and levels are from single points in our DFT code with r²SCAN, at the same k-point, on the structures that VASP relaxed: the perfect cell's and the defect's at charges of +3, +2, +1, 0, −1, −2 and −3. The elements' energies are our DFT code's too, as the chemical potentials are. The structures, the spins, the orbitals that decide which states count and the relaxation that follows a capture are VASP's. So are r²SCAN's own gap and band edges above.", "The level (−1/−3) takes more than one electron at once (negative U), and there the charge −2 lies 0.14 eV higher.", "At a charge of −3, it has 5 Mg at 2.10 to 2.14 Å, 1 W at 2.15 Å and 2 N at 2.45 Å. At a charge of −1, it has 1 N at 1.52 Å. At a charge of 0, with one unpaired electron and 81% of the atoms' spin on two N, it has 1 N at 1.40 Å. At a charge of +1, it has 1 N at 1.26 Å. At a charge of +2, with one unpaired electron and 70% of the atoms' spin on two N, it has 1 N at 1.22 Å.", "From its element at 0 K, whatever else that would form, it costs 1.03 eV less.", "At a charge of −1 the defect can capture a hole from the valence-band top, which frees 2.89 eV. The atoms then move, and give 0.92 eV to phonons, so the emission peaks at 1.97 eV. Of that relaxation, 0.22 eV is the correction for the cell's size, mostly for the ions' polarisation beyond it. The motion and its forces are only those within the cell. By the forces that set off that motion, the phonons' mean energy is 78 meV, and so the Huang–Rhys factor is 12. That makes the band 0.63 eV wide at half its height in the cold, and 0.66 eV at 300 K. The two states' parabolas cross 1.0 eV up, which is the classical barrier to capture without light. Any error in HSE06's gap passes into these energies. The atoms' path between the two charges isn't known, so the phonons' energy, the Huang–Rhys factor and the barrier can't be trusted. In our tests in GaN, this method's emission peaks were 0.15 to 0.9 eV too low.", "That near the valence-band top, and at so high a charge, (+3/+2) may not lie in the gap at all, given the error of the correction for the cell's size. The search stops at a charge of +3, though the defect has more electrons to lose. So a level may be missing, and the formation energy too high where the Fermi level is low.", "The size correction reaches 2.2 eV, so the energy at a charge of +3 and −3 is less sure. The level (+3/+2) lies inside r²SCAN's own valence band, and would leave the gap if it moved with that edge to HSE06's. Its structure at a charge of +3 isn't described here, and may differ by bonds that are broken or made. Each charge's spin was chosen at a k-point that splits degenerate levels, and in PBEsol unless another came close there, so a higher one may be the true one. Only its likeliest places were calculated, so a lower one may have been missed. Only the nearest neighbours are listed, so longer bonds may be left out. HSE06 often makes so wide a gap too narrow, by a few tenths of an eV or, in the widest, by over 2 eV, so levels may lie further from one edge or both than is given, and one just inside the true gap may be missed. The edges' error also passes into the formation energies of charged states, and of those with a shallow or localised carrier."]}, "run_times": {"this_property": ["Our DFT code, r²SCAN single point, 9 runs: from 9 s (16 atoms, 48 k-points) to 36 s (65 atoms, 1 k-point, spin-polarised, charged cell) on 4 vCPUs (Intel Xeon), summing to 3.8 min.", "Our DFT code, HSE06 single point with band energies (16 atoms, 36 k-points, bands at 8 k-points): 68 s on 16 vCPUs (AMD EPYC).", "Our DFT code, r²SCAN single point with band energies (16 atoms, 108 k-points, bands at 4 k-points): 16 s on 4 vCPUs (Intel Xeon 6975P-C).", "Our DFT code, r²SCAN DFPT Γ-point phonons, permittivity and Born charges with their ground state (16 atoms, 48 k-points, further k-points of its own for the field's response): 95 s on 4 vCPUs (Intel Xeon Platinum 8488C).", "pydefect, finite-size charge corrections, 29 runs: 2 to 3 s each on 4 vCPUs, summing to 63 s.", "Its runs, timed or not, include those on the perfect crystal, and any on an element, but not those behind its hull of competing phases."]}}